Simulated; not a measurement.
{"formula": "Zr3AuN", "space_group": "Pm-3m", "property": "Mössbauer parameters", "of": {"nucleus": "197Au"}, "method": {"name": "r²SCAN", "program": "dft", "known_error": "In our tests on ten salts, and no alloy, its splittings missed the measured ones by 0.4 mm/s on average, and by as much where they were small."}, "notes": ["The parameters are for atoms at rest. They are calculated with harder PAW data than usual. Velocities are for the γ ray of 77.3 keV.", "The line was fitted to shifts from −1.47 to +2.45 mm/s, so one outside that range may be further off.", "The values leave out spin–orbit coupling."], "caution": "The crystal's structure or ground state is in some doubt; see the notes after the results.", "values": {"sites": {"Au": {"isomer_shift_mm_per_s": null, "quadrupole_splitting_mm_per_s": 0}}}, "structure": {"cell": {"a": 4.445}, "sites": [["Zr", "3c", 0, 0.5, 0.5], ["Au", "1a", 0, 0, 0], ["N", "1b", 0.5, 0.5, 0.5]], "relaxed_in": "r²SCAN", "starting_structure": "a calculated one from the Alexandria database"}, "ground_state": {"method": "r²SCAN", "program": "dft", "energy_above_hull_meV_per_atom": 79, "magnetic_order": "none"}, "notes_on_the_results": {"notes": ["At Au the isomer shift comes out as +3.67 mm/s.", "By Löwdin's projections, Au's d orbitals hold 9.52 electrons. These counts move charge from anions to cations, so they compare only between sites with like neighbours, and to about 0.03 electron.", "The isomer shift is against a source in Pt, from the density at the nucleus by a straight line that is fitted to the measured shifts of 12 sites. It misses those by nearly a fifth of their range, so the shift isn't given as a value.", "The remaining notes are on the crystal's structure and ground state.", "The crystal lies 79 meV per atom above another structure of this formula, one from Alexandria in space group Cmcm."]}, "run_times": {"this_property": ["r²SCAN single point with electric field gradients, 2 runs (5 atoms, 800 eV cutoff): 13 s (2,000 k-points) and 19 s (4,394 k-points) on 4 vCPUs (AMD EPYC).", "r²SCAN single point (5 atoms, 11×11×11 k-mesh): 7 s on 4 vCPUs (AMD EPYC).", "Together these used 2.6 vCPU-minutes."]}}